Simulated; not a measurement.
{"formula": "Zn4SeS3", "space_group": "R3m", "property": "refractive index and optical absorption", "method": {"name": "r²SCAN by independent particles, moved to HSE06's gap, without excitons, local fields, phonons or spin–orbit coupling", "program": "dft", "known_error": "In our tests on 54 crystals with direct gaps over 1.2 eV, it missed the refractive index measured below the gap by 3% on average, while Abbe numbers were about a quarter too high, and absorption near the edge was often only half the measured."}, "notes": ["The onsets share the error of HSE06's gap. In our tests on 150 semiconductors to which it gave 1 to 4 eV, HSE06 missed the measured gap by 0.3 eV on average, and was up to about 1 eV too narrow in ionic ones.", "The remaining notes are on the crystal's structure and ground state.", "The gap in r²SCAN is typically 20 to 30% too narrow, by our tests."], "caution": "Some of these results are doubtful; see the notes after them.", "values": {"refractive_index_at_long_wavelengths": 2.34, "electronic_permittivity": 5.46, "refractive_index_at_589_nm": 2.45, "birefringence_at_long_wavelengths": 0.002, "birefringence_at_589_nm": 0.0, "abbe_number": null, "onset_of_direct_absorption_at_1_per_μm_eV": 2.85, "onset_above_band_gap_eV": 0.12, "onset_of_direct_absorption_at_10_per_μm_eV": 4.32, "direct_absorption_at_589_nm_per_μm": 0, "efficiency_of_an_ideal_solar_cell_0.5_μm_thick_by_direct_absorption_percent": 6.2}, "structure": {"cell": {"a": 3.859, "c": 37.836}, "sites": [["Zn", "3a", 0, 0, 0], ["Zn", "3a", 0, 0, 0.2445], ["Zn", "3a", 0, 0, 0.4963], ["Zn", "3a", 0, 0, 0.748], ["Se", "3a", 0, 0, 0.3092], ["S", "3a", 0, 0, 0.0615], ["S", "3a", 0, 0, 0.558], ["S", "3a", 0, 0, 0.8097]], "relaxed_in": "r²SCAN", "starting_structure": "a calculated one from the Alexandria database"}, "ground_state": {"method": "r²SCAN", "program": "dft", "energy_above_hull_meV_per_atom": 9, "magnetic_order": "none"}, "notes_on_the_results": {"notes": ["Every transition is moved up by 0.58 eV, which makes the least direct gap 2.73 eV, as in HSE06. That is also its band gap.", "The transition across r²SCAN's least direct gap, at Γ, is allowed: its Kane energy 2|p|²/m is 3.62 eV, as a mean over polarisations (5.4 across c and 0.00 along c). That is summed over the 2 transitions within about 0.03 eV of the lowest.", "Some polarisation reaches 1 per μm at 2.78 eV, and at 3.07 eV all of them do, a spread of 0.29 eV. By axis, it is first reached at 2.78 eV across c and 3.07 eV along c.", "Up to 10 eV, the mean ε₂, smoothed, has peaks of 18 at 6.8 eV and 8.4 at 8.5 eV.", "The index rises by 0.0948 from 656 to 486 nm, for an Abbe number of 15.2, which doesn't count, since the crystal absorbs at or near those wavelengths.", "Sunlight (AM1.5G) offers 3.8 mA/cm² above the band gap of 2.73 eV, of which a film 500 nm thick on a mirror, with no reflection at its front, absorbs 2.8. With only the radiative loss of a perfect absorber with that gap, a film's efficiency would be 6.2%.", "Spin–orbit coupling, which is left out, narrows the least direct gap by 0.13 eV, and may move the onsets by as much."]}, "run_times": {"this_property": ["HSE06 single point (8 atoms, 100 k-points): 10 min on 16 vCPUs (AMD EPYC).", "r²SCAN single point with independent-particle optics, 2 runs (8 atoms, 98 k-points): 8 s (1 k-point for the optics, 14 empty bands) and 3.2 min (32 empty bands) on 4 vCPUs (Intel Xeon).", "Together these used 2.9 vCPU-hours."]}}